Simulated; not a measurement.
{"material": "amorphous La₀.₈Dy₀.₂O₁.₅ on 4H-SiC", "family": "amorphous insulators on GaN and silicon carbide", "design": {"channel": "4H-SiC", "host": "La", "guest": "Dy", "share": 0.2, "nitrogen": 0}, "what": "one periodic stack of partly crystallised La₀.₈Dy₀.₂O₁.₅ and 4H-SiC(0001), with two interfaces", "formula": "Dy7La27C120H24O63Si120", "method": "Quenched from the melt with the learned potential PET-MAD, and partly relaxed in r²SCAN (our DFT code) with the channel's inner planes held. The barriers use this stack's line-up, HSE06 edges for the channel, and dielectric-dependent PBE0 edges for the vibrating glass. The channel is two mirrored halves, whose backs are capped with hydrogen and face each other across a gap.", "check_against_measurements": {"summary": "Barriers for holes were compared with 18 photoemission values from three groups, mostly of simple oxides on GaN. A change of insulator within one group's values was 0.63 eV off, against 1.03 eV for predicting no change, but among the metal oxides alone it was hardly better than predicting no change. Barriers for electrons failed the same check (1.6 eV off, no better than no change), and oxynitrides, the interface's own dipole and the other properties are unchecked.", "properties": {"barrier for holes": {"bar": "missed, with an error in a change of 0.63 eV, where 0.5 was allowed and predicting no change gives 1.03", "least_change_taken_as_resolved": "0.65 eV"}}, "failed": {"barrier for electrons": "an error in a change of 1.63 eV, against a bar of 0.50 and 1.60 for predicting no change"}}, "known_limit": "Against 12 measured cases on GaN and SiC, ten of this method's conduction edges were within about 0.8 eV, as often high as low. MgO's was about 3 eV too low, and that of an oxide of Al and Ti 1.5 eV too high. So a change in the barrier for electrons between insulators was no better than predicting none. Where our DFT code holds a lanthanide's 4f shell in the core, it uses pslibrary's PAW files with an added f projector. That projector was set by agreement with VASP, so a repeat in VASP isn't wholly independent.", "caveats": ["The learned potential treated Dy as Y. DFT has Dy with its 4f shell in the core, so the edges leave out any 4f levels.", "By our own rule, a cell is partly crystallised if its cations' strongest Bragg peak is over half a perfect crystal's. Glassy ones have 0.15 to 0.4 of it, and some lie between.", "The hybrid's gaps of these glasses can miss those of real films by about 2 eV either way. Silica's is 9.9 eV against a measured 8.9 (Afanas'ev and Stesmans, 2000), and MgO's barriers on GaN are 2.3 eV for holes and 0.1 for electrons, against a measured 1.2 and 2.8 (Supardan and colleagues, 2019)."], "caution": "Some of these results are doubtful; see the notes after them.", "quench_ps": 13.8, "partly_crystallised": true, "strongest_bragg_peak_of_the_cations": 0.545, "barriers_ev": {"electrons": 0.356, "holes": 1.496}, "r2scan_gap_at_one_k_point_ev": 1.695, "largest_force_left_ev_angstrom": 0.523, "structure_from_learned_potential": {"lattice_angstrom": [[9.228, 5.328, 0.0], [-9.228, 5.328, 0.0], [0.0, 0.0, 46.134]], "sites_fractional": [["Si", 0.0019, 0.4995, 0.5958], ["Si", 0.1664, 0.8354, 0.5948], ["Si", 0.998, 0.0073, 0.5934], ["Si", 0.174, 0.3371, 0.5939], ["Si", 0.3351, 0.667, 0.5941], ["Si", 0.3303, 0.1665, 0.5947], ["Si", 0.5024, 0.5012, 0.59], ["Si", 0.665, 0.8328, 0.5947], ["Si", 0.4993, 0.0014, 0.5953], ["Si", 0.6659, 0.334, 0.5948], ["Si", 0.8361, 0.673, 0.5947], ["Si", 0.8318, 0.1668, 0.5952], ["C", 0.1668, 0.6673, 0.5813], ["C", 0.3333, 0.0009, 0.5808], ["C", 0.168, 0.1695, 0.5797], ["C", 0.3357, 0.5032, 0.579], ["C", 0.4996, 0.835, 0.5807], ["C", 0.4993, 0.3318, 0.5801], ["C", 0.6694, 0.6696, 0.5798], ["C", 0.829, 0.0005, 0.5801], ["C", 0.6662, 0.1678, 0.581], ["C", 0.8348, 0.5021, 0.5816], ["C", 0.0017, 0.8385, 0.5806], ["C", 0.0019, 0.3333, 0.5814], ["Si", 0.1664, 0.6667, 0.54], ["Si", 0.3332, 1.0, 0.5399], ["Si", 0.1668, 0.167, 0.5394], ["Si", 0.3337, 0.5005, 0.5387], ["Si", 0.4999, 0.834, 0.5398], ["Si", 0.4998, 0.3329, 0.5393], ["Si", 0.6672, 0.6672, 0.5391], ["Si", 0.8322, 0.0001, 0.5396], ["Si", 0.6665, 0.1666, 0.54], ["Si", 0.8339, 0.5003, 0.5402], ["Si", 0.0004, 0.8343, 0.5398], ["Si", 0.0, 0.3331, 0.5401], ["C", 0.1667, 0.5, 0.5259], ["C", 0.3333, 0.8333, 0.5259], ["C", 0.1667, 1.0, 0.5259], ["C", 0.3333, 0.3333, 0.5259], ["C", 0.5, 0.6667, 0.5259], ["C", 0.5, 0.1667, 0.5259], ["C", 0.6667, 0.5, 0.5259], ["C", 0.8333, 0.8333, 0.5259], ["C", 0.6667, 1.0, 0.5259], ["C", 0.8333, 0.3333, 0.5259], ["C", 0.0, 0.6667, 0.5259], ["C", 0.0, 0.1667, 0.5259], ["Si", 0.1667, 0.5, 0.4849], ["Si", 0.3333, 0.8333, 0.4849], ["Si", 0.1667, 1.0, 0.4849], ["Si", 0.3333, 0.3333, 0.4849], ["Si", 0.5, 0.6667, 0.4849], ["Si", 0.5, 0.1667, 0.4849], ["Si", 0.6667, 0.5, 0.4849], ["Si", 0.8333, 0.8333, 0.4849], ["Si", 0.6667, 1.0, 0.4849], ["Si", 0.8333, 0.3333, 0.4849], ["Si", 0.0, 0.6667, 0.4849], ["Si", 0.0, 0.1667, 0.4849], ["C", 0.1667, 0.6667, 0.4712], ["C", 0.3333, 0.0, 0.4712], ["C", 0.1667, 0.1667, 0.4712], ["C", 0.3333, 0.5, 0.4712], ["C", 0.5, 0.8333, 0.4712], ["C", 0.5, 0.3333, 0.4712], ["C", 0.6667, 0.6667, 0.4712], ["C", 0.8333, 0.0, 0.4712], ["C", 0.6667, 0.1667, 0.4712], ["C", 0.8333, 0.5, 0.4712], ["C", 0.0, 0.8333, 0.4712], ["C", 0.0, 0.3333, 0.4712], ["Si", 0.1667, 0.6667, 0.4303], ["Si", 0.3333, 0.0, 0.4303], ["Si", 0.1667, 0.1667, 0.4303], ["Si", 0.3333, 0.5, 0.4303], ["Si", 0.5, 0.8333, 0.4303], ["Si", 0.5, 0.3333, 0.4303], ["Si", 0.6667, 0.6667, 0.4303], ["Si", 0.8333, 0.0, 0.4303], ["Si", 0.6667, 0.1667, 0.4303], ["Si", 0.8333, 0.5, 0.4303], ["Si", 0.0, 0.8333, 0.4303], ["Si", 0.0, 0.3333, 0.4303], ["C", 1.0, 0.5, 0.4168], ["C", 0.1667, 0.8333, 0.4168], ["C", 0.0, 0.0, 0.4168], ["C", 0.1667, 0.3333, 0.4168], ["C", 0.3333, 0.6667, 0.4168], ["C", 0.3333, 0.1667, 0.4168], ["C", 0.5, 0.5, 0.4168], ["C", 0.6667, 0.8333, 0.4168], ["C", 0.5, 1.0, 0.4168], ["C", 0.6667, 0.3333, 0.4168], ["C", 0.8333, 0.6667, 0.4168], ["C", 0.8333, 0.1667, 0.4168], ["Si", 1.0, 0.5, 0.3757], ["Si", 0.1667, 0.8333, 0.3757], ["Si", 0.0, 0.0, 0.3757], ["Si", 0.1667, 0.3333, 0.3757], ["Si", 0.3333, 0.6667, 0.3757], ["Si", 0.3333, 0.1667, 0.3757], ["Si", 0.5, 0.5, 0.3757], ["Si", 0.6667, 0.8333, 0.3757], ["Si", 0.5, 1.0, 0.3757], ["Si", 0.6667, 0.3333, 0.3757], ["Si", 0.8333, 0.6667, 0.3757], ["Si", 0.8333, 0.1667, 0.3757], ["C", 0.1667, 0.6667, 0.362], ["C", 0.3333, 0.0, 0.362], ["C", 0.1667, 0.1667, 0.362], ["C", 0.3333, 0.5, 0.362], ["C", 0.5, 0.8333, 0.362], ["C", 0.5, 0.3333, 0.362], ["C", 0.6667, 0.6667, 0.362], ["C", 0.8333, 0.0, 0.362], ["C", 0.6667, 0.1667, 0.362], ["C", 0.8333, 0.5, 0.362], ["C", 0.0, 0.8333, 0.362], ["C", 0.0, 0.3333, 0.362], ["H", 0.1667, 0.6667, 0.3388], ["H", 0.3333, 0.0, 0.3388], ["H", 0.1667, 0.1667, 0.3388], ["H", 0.3333, 0.5, 0.3388], ["H", 0.5, 0.8333, 0.3388], ["H", 0.5, 0.3333, 0.3388], ["H", 0.6667, 0.6667, 0.3388], ["H", 0.8333, 0.0, 0.3388], ["H", 0.6667, 0.1667, 0.3388], ["H", 0.8333, 0.5, 0.3388], ["H", 0.0, 0.8333, 0.3388], ["H", 0.0, 0.3333, 0.3388], ["Si", 0.0006, 0.4983, 0.9987], ["Si", 0.1683, 0.8315, 0.9996], ["Si", 0.0027, 0.9989, 0.9975], ["Si", 0.1666, 0.332, 0.0008], ["Si", 0.3324, 0.6658, 0.0007], ["Si", 0.3329, 0.1647, 0.0041], ["Si", 0.494, 0.4954, 0.0], ["Si", 0.6662, 0.8346, 0.9973], ["Si", 0.5028, 0.0024, 0.0001], ["Si", 0.661, 0.3308, 0.9992], ["Si", 0.8301, 0.6637, 0.9981], ["Si", 0.8329, 0.1715, 0.9995], ["C", 0.165, 0.6648, 0.0138], ["C", 0.3335, 0.9976, 0.0143], ["C", 0.1643, 0.164, 0.0141], ["C", 0.3317, 0.4991, 0.0144], ["C", 0.5009, 0.8337, 0.0133], ["C", 0.4992, 0.3334, 0.0147], ["C", 0.6641, 0.6657, 0.0122], ["C", 0.8348, 0.0014, 0.0116], ["C", 0.6665, 0.1684, 0.014], ["C", 0.832, 0.498, 0.0123], ["C", 0.9993, 0.8315, 0.0123], ["C", 0.0005, 0.3338, 0.0138], ["Si", 0.1659, 0.666, 0.0545], ["Si", 0.3333, 0.9995, 0.055], ["Si", 0.1659, 0.1658, 0.0549], ["Si", 0.3332, 0.5001, 0.0548], ["Si", 0.5007, 0.8335, 0.0542], ["Si", 0.5001, 0.3334, 0.0552], ["Si", 0.6663, 0.6668, 0.0537], ["Si", 0.8336, 0.0, 0.0535], ["Si", 0.6669, 0.1672, 0.0545], ["Si", 0.8333, 0.4998, 0.0538], ["Si", 0.9995, 0.8329, 0.0538], ["Si", 0.9999, 0.3336, 0.0545], ["C", 0.1667, 0.5, 0.0681], ["C", 0.3333, 0.8333, 0.0681], ["C", 0.1667, 1.0, 0.0681], ["C", 0.3333, 0.3333, 0.0681], ["C", 0.5, 0.6667, 0.0681], ["C", 0.5, 0.1667, 0.0681], ["C", 0.6667, 0.5, 0.0681], ["C", 0.8333, 0.8333, 0.0681], ["C", 0.6667, 1.0, 0.0681], ["C", 0.8333, 0.3333, 0.0681], ["C", 0.0, 0.6667, 0.0681], ["C", 0.0, 0.1667, 0.0681], ["Si", 0.1667, 0.5, 0.1092], ["Si", 0.3333, 0.8333, 0.1092], ["Si", 0.1667, 1.0, 0.1092], ["Si", 0.3333, 0.3333, 0.1092], ["Si", 0.5, 0.6667, 0.1092], ["Si", 0.5, 0.1667, 0.1092], ["Si", 0.6667, 0.5, 0.1092], ["Si", 0.8333, 0.8333, 0.1092], ["Si", 0.6667, 1.0, 0.1092], ["Si", 0.8333, 0.3333, 0.1092], ["Si", 0.0, 0.6667, 0.1092], ["Si", 0.0, 0.1667, 0.1092], ["C", 0.1667, 0.6667, 0.1228], ["C", 0.3333, 0.0, 0.1228], ["C", 0.1667, 0.1667, 0.1228], ["C", 0.3333, 0.5, 0.1228], ["C", 0.5, 0.8333, 0.1228], ["C", 0.5, 0.3333, 0.1228], ["C", 0.6667, 0.6667, 0.1228], ["C", 0.8333, 0.0, 0.1228], ["C", 0.6667, 0.1667, 0.1228], ["C", 0.8333, 0.5, 0.1228], ["C", 0.0, 0.8333, 0.1228], ["C", 0.0, 0.3333, 0.1228], ["Si", 0.1667, 0.6667, 0.1637], ["Si", 0.3333, 0.0, 0.1637], ["Si", 0.1667, 0.1667, 0.1637], ["Si", 0.3333, 0.5, 0.1637], ["Si", 0.5, 0.8333, 0.1637], ["Si", 0.5, 0.3333, 0.1637], ["Si", 0.6667, 0.6667, 0.1637], ["Si", 0.8333, 0.0, 0.1637], ["Si", 0.6667, 0.1667, 0.1637], ["Si", 0.8333, 0.5, 0.1637], ["Si", 0.0, 0.8333, 0.1637], ["Si", 0.0, 0.3333, 0.1637], ["C", 1.0, 0.5, 0.1773], ["C", 0.1667, 0.8333, 0.1773], ["C", 0.0, 0.0, 0.1773], ["C", 0.1667, 0.3333, 0.1773], ["C", 0.3333, 0.6667, 0.1773], ["C", 0.3333, 0.1667, 0.1773], ["C", 0.5, 0.5, 0.1773], ["C", 0.6667, 0.8333, 0.1773], ["C", 0.5, 1.0, 0.1773], ["C", 0.6667, 0.3333, 0.1773], ["C", 0.8333, 0.6667, 0.1773], ["C", 0.8333, 0.1667, 0.1773], ["Si", 1.0, 0.5, 0.2183], ["Si", 0.1667, 0.8333, 0.2183], ["Si", 0.0, 0.0, 0.2183], ["Si", 0.1667, 0.3333, 0.2183], ["Si", 0.3333, 0.6667, 0.2183], ["Si", 0.3333, 0.1667, 0.2183], ["Si", 0.5, 0.5, 0.2183], ["Si", 0.6667, 0.8333, 0.2183], ["Si", 0.5, 1.0, 0.2183], ["Si", 0.6667, 0.3333, 0.2183], ["Si", 0.8333, 0.6667, 0.2183], ["Si", 0.8333, 0.1667, 0.2183], ["C", 0.1667, 0.6667, 0.232], ["C", 0.3333, 0.0, 0.232], ["C", 0.1667, 0.1667, 0.232], ["C", 0.3333, 0.5, 0.232], ["C", 0.5, 0.8333, 0.232], ["C", 0.5, 0.3333, 0.232], ["C", 0.6667, 0.6667, 0.232], ["C", 0.8333, 0.0, 0.232], ["C", 0.6667, 0.1667, 0.232], ["C", 0.8333, 0.5, 0.232], ["C", 0.0, 0.8333, 0.232], ["C", 0.0, 0.3333, 0.232], ["H", 0.1667, 0.6667, 0.2552], ["H", 0.3333, 0.0, 0.2552], ["H", 0.1667, 0.1667, 0.2552], ["H", 0.3333, 0.5, 0.2552], ["H", 0.5, 0.8333, 0.2552], ["H", 0.5, 0.3333, 0.2552], ["H", 0.6667, 0.6667, 0.2552], ["H", 0.8333, 0.0, 0.2552], ["H", 0.6667, 0.1667, 0.2552], ["H", 0.8333, 0.5, 0.2552], ["H", 0.0, 0.8333, 0.2552], ["H", 0.0, 0.3333, 0.2552], ["La", 0.2899, 0.0055, 0.8642], ["O", 0.004, 0.4911, 0.963], ["La", 0.7455, 0.1736, 0.8476], ["O", 0.1713, 0.3259, 0.9658], ["O", 0.0026, 0.4922, 0.6313], ["O", 0.5808, 0.6153, 0.7451], ["Dy", 0.602, 0.4222, 0.7335], ["O", 0.2796, 0.0115, 0.9128], ["O", 0.1404, 0.4465, 0.8533], ["O", 0.2638, 0.4196, 0.6897], ["O", 0.9443, 0.7279, 0.6924], ["O", 0.8071, 0.9211, 0.7692], ["O", 0.1315, 0.2554, 0.9109], ["O", 0.8702, 0.2705, 0.8006], ["O", 0.8657, 0.7659, 0.8156], ["La", 0.6926, 0.98, 0.666], ["O", 0.3822, 0.253, 0.7441], ["O", 0.8966, 0.0564, 0.8558], ["O", 0.6361, 0.2772, 0.7662], ["O", 0.3282, 0.1673, 0.6297], ["La", 0.0646, 0.9443, 0.6632], ["O", 0.4744, 0.473, 0.9651], ["O", 0.9937, 0.0306, 0.6277], ["O", 0.0193, 0.0046, 0.962], ["O", 0.6018, 0.9754, 0.8124], ["La", 0.6337, 0.6997, 0.7978], ["O", 0.2411, 0.7549, 0.7116], ["Dy", 0.1912, 0.489, 0.9343], ["O", 0.838, 0.4404, 0.8453], ["O", 0.6, 0.4685, 0.8096], ["Dy", 0.108, 0.2351, 0.8652], ["O", 0.0868, 0.6122, 0.7851], ["La", 0.3403, 0.82, 0.8006], ["O", 0.0405, 0.8125, 0.8723], ["O", 0.8243, 0.6597, 0.9628], ["O", 0.5256, 0.1908, 0.8471], ["La", 0.1325, 0.4187, 0.7959], ["La", 0.0409, 0.9783, 0.7925], ["La", 0.3952, 0.6567, 0.7297], ["O", 0.9229, 0.4072, 0.6936], ["O", 0.8015, 0.2169, 0.901], ["La", 0.6165, 0.6324, 0.9297], ["O", 0.8382, 0.6868, 0.6295], ["O", 0.1627, 0.2257, 0.7807], ["O", 0.6563, 0.8213, 0.6297], ["O", 0.6195, 0.6661, 0.8566], ["O", 0.6412, 0.3255, 0.9642], ["O", 0.2827, 0.7798, 0.8525], ["La", 0.3177, 0.2309, 0.9379], ["O", 0.5122, 0.0301, 0.6894], ["O", 0.8271, 0.1661, 0.6308], ["La", 0.8247, 0.4829, 0.7957], ["O", 0.1667, 0.8362, 0.6303], ["O", 0.0778, 0.962, 0.7426], ["La", 0.0314, 0.3152, 0.6628], ["O", 0.1683, 0.4547, 0.745], ["La", 0.0275, 0.5748, 0.7304], ["La", 0.4418, 0.5276, 0.6565], ["O", 0.8196, 0.539, 0.9021], ["Dy", 0.4807, 0.1861, 0.6628], ["La", 0.3869, 0.6343, 0.8616], ["Dy", 0.8088, 0.3713, 0.934], ["La", 0.0104, 0.788, 0.9279], ["Dy", 0.0352, 0.6012, 0.8691], ["O", 0.502, 0.7374, 0.684], ["La", 0.8417, 0.8112, 0.7271], ["O", 0.3263, 0.6614, 0.9655], ["O", 0.3398, 0.657, 0.6294], ["La", 0.7048, 0.0824, 0.7698], ["O", 0.6675, 0.8381, 0.9618], ["O", 0.2795, 0.9942, 0.7884], ["O", 0.2737, 0.0837, 0.6901], ["O", 0.222, 0.1541, 0.839], ["O", 0.204, 0.357, 0.6286], ["O", 0.1319, 0.6358, 0.9113], ["La", 0.8312, 0.5212, 0.6621], ["O", 0.5028, 0.0075, 0.9653], ["La", 0.1693, 0.2296, 0.7283], ["La", 0.3204, 0.8058, 0.6633], ["O", 0.8292, 0.8421, 0.9092], ["La", 0.6268, 0.4357, 0.865], ["La", 0.8712, 0.0641, 0.9295], ["La", 0.3299, 0.9974, 0.732], ["O", 0.655, 0.332, 0.6301], ["O", 0.9222, 0.0497, 0.6924], ["O", 0.4067, 0.647, 0.9109], ["O", 0.8311, 0.1903, 0.9644], ["O", 0.8271, 0.589, 0.7481], ["O", 0.4972, 0.0013, 0.631], ["Dy", 0.8504, 0.8331, 0.8617], ["O", 0.3806, 0.6169, 0.8068], ["O", 0.4708, 0.3886, 0.9038], ["La", 0.4082, 0.2441, 0.7973], ["O", 0.4654, 0.8817, 0.7553], ["La", 0.3736, 0.8515, 0.932], ["O", 0.1833, 0.8343, 0.9646], ["O", 0.5837, 0.4094, 0.6854]]}, "structure_after_r2scan": {"lattice_angstrom": [[9.228, 5.328, 0.0], [-9.228, 5.328, 0.0], [0.0, 0.0, 46.134]], "sites_fractional": [["Si", 0.0026, 0.4976, 0.5958], ["Si", 0.1671, 0.8333, 0.5948], ["Si", 0.9984, 0.006, 0.5939], ["Si", 0.1731, 0.3341, 0.5937], ["Si", 0.3354, 0.6679, 0.5944], ["Si", 0.3302, 0.1652, 0.595], ["Si", 0.5028, 0.5002, 0.584], ["Si", 0.6645, 0.8319, 0.5945], ["Si", 0.5, 0.0007, 0.5951], ["Si", 0.6678, 0.3337, 0.5944], ["Si", 0.8382, 0.671, 0.595], ["Si", 0.8316, 0.1649, 0.5953], ["C", 0.1671, 0.6656, 0.5812], ["C", 0.3337, 0.0004, 0.581], ["C", 0.1683, 0.1679, 0.5799], ["C", 0.336, 0.5026, 0.5793], ["C", 0.4998, 0.8343, 0.5807], ["C", 0.4997, 0.3312, 0.5801], ["C", 0.6701, 0.6681, 0.58], ["C", 0.8295, 0.9989, 0.5803], ["C", 0.6668, 0.1672, 0.581], ["C", 0.8359, 0.5013, 0.5816], ["C", 0.002, 0.8373, 0.581], ["C", 0.0021, 0.3316, 0.5814], ["Si", 0.1666, 0.6668, 0.5401], ["Si", 0.3328, 0.9996, 0.5401], ["Si", 0.1664, 0.1661, 0.5395], ["Si", 0.3329, 0.5006, 0.5382], ["Si", 0.4998, 0.8344, 0.5399], ["Si", 0.4996, 0.3317, 0.5385], ["Si", 0.6682, 0.6679, 0.5385], ["Si", 0.8322, 0.0002, 0.5398], ["Si", 0.6671, 0.1665, 0.54], ["Si", 0.8347, 0.5003, 0.5403], ["Si", 0.0009, 0.8341, 0.54], ["Si", 0.9997, 0.3322, 0.5402], ["C", 0.1667, 0.5, 0.5259], ["C", 0.3333, 0.8333, 0.5259], ["C", 0.1667, 1.0, 0.5259], ["C", 0.3333, 0.3333, 0.5259], ["C", 0.5, 0.6667, 0.5259], ["C", 0.5, 0.1667, 0.5259], ["C", 0.6667, 0.5, 0.5259], ["C", 0.8333, 0.8333, 0.5259], ["C", 0.6667, 1.0, 0.5259], ["C", 0.8333, 0.3333, 0.5259], ["C", 0.0, 0.6667, 0.5259], ["C", 0.0, 0.1667, 0.5259], ["Si", 0.1667, 0.5, 0.4849], ["Si", 0.3333, 0.8333, 0.4849], ["Si", 0.1667, 1.0, 0.4849], ["Si", 0.3333, 0.3333, 0.4849], ["Si", 0.5, 0.6667, 0.4849], ["Si", 0.5, 0.1667, 0.4849], ["Si", 0.6667, 0.5, 0.4849], ["Si", 0.8333, 0.8333, 0.4849], ["Si", 0.6667, 1.0, 0.4849], ["Si", 0.8333, 0.3333, 0.4849], ["Si", 0.0, 0.6667, 0.4849], ["Si", 0.0, 0.1667, 0.4849], ["C", 0.1667, 0.6667, 0.4712], ["C", 0.3333, 0.0, 0.4712], ["C", 0.1667, 0.1667, 0.4712], ["C", 0.3333, 0.5, 0.4712], ["C", 0.5, 0.8333, 0.4712], ["C", 0.5, 0.3333, 0.4712], ["C", 0.6667, 0.6667, 0.4712], ["C", 0.8333, 0.0, 0.4712], ["C", 0.6667, 0.1667, 0.4712], ["C", 0.8333, 0.5, 0.4712], ["C", 0.0, 0.8333, 0.4712], ["C", 0.0, 0.3333, 0.4712], ["Si", 0.1667, 0.6667, 0.4303], ["Si", 0.3333, 0.0, 0.4303], ["Si", 0.1667, 0.1667, 0.4303], ["Si", 0.3333, 0.5, 0.4303], ["Si", 0.5, 0.8333, 0.4303], ["Si", 0.5, 0.3333, 0.4303], ["Si", 0.6667, 0.6667, 0.4303], ["Si", 0.8333, 0.0, 0.4303], ["Si", 0.6667, 0.1667, 0.4303], ["Si", 0.8333, 0.5, 0.4303], ["Si", 0.0, 0.8333, 0.4303], ["Si", 0.0, 0.3333, 0.4303], ["C", 1.0, 0.5, 0.4168], ["C", 0.1667, 0.8333, 0.4168], ["C", 0.0, 0.0, 0.4168], ["C", 0.1667, 0.3333, 0.4168], ["C", 0.3333, 0.6667, 0.4168], ["C", 0.3333, 0.1667, 0.4168], ["C", 0.5, 0.5, 0.4168], ["C", 0.6667, 0.8333, 0.4168], ["C", 0.5, 1.0, 0.4168], ["C", 0.6667, 0.3333, 0.4168], ["C", 0.8333, 0.6667, 0.4168], ["C", 0.8333, 0.1667, 0.4168], ["Si", 1.0, 0.5, 0.3757], ["Si", 0.1667, 0.8333, 0.3757], ["Si", 0.0, 0.0, 0.3757], ["Si", 0.1667, 0.3333, 0.3757], ["Si", 0.3333, 0.6667, 0.3757], ["Si", 0.3333, 0.1667, 0.3757], ["Si", 0.5, 0.5, 0.3757], ["Si", 0.6667, 0.8333, 0.3757], ["Si", 0.5, 1.0, 0.3757], ["Si", 0.6667, 0.3333, 0.3757], ["Si", 0.8333, 0.6667, 0.3757], ["Si", 0.8333, 0.1667, 0.3757], ["C", 0.1667, 0.6667, 0.362], ["C", 0.3333, 0.0, 0.362], ["C", 0.1667, 0.1667, 0.362], ["C", 0.3333, 0.5, 0.362], ["C", 0.5, 0.8333, 0.362], ["C", 0.5, 0.3333, 0.362], ["C", 0.6667, 0.6667, 0.362], ["C", 0.8333, 0.0, 0.362], ["C", 0.6667, 0.1667, 0.362], ["C", 0.8333, 0.5, 0.362], ["C", 0.0, 0.8333, 0.362], ["C", 0.0, 0.3333, 0.362], ["H", 0.1667, 0.6667, 0.3388], ["H", 0.3333, 0.0, 0.3388], ["H", 0.1667, 0.1667, 0.3388], ["H", 0.3333, 0.5, 0.3388], ["H", 0.5, 0.8333, 0.3388], ["H", 0.5, 0.3333, 0.3388], ["H", 0.6667, 0.6667, 0.3388], ["H", 0.8333, 0.0, 0.3388], ["H", 0.6667, 0.1667, 0.3388], ["H", 0.8333, 0.5, 0.3388], ["H", 0.0, 0.8333, 0.3388], ["H", 0.0, 0.3333, 0.3388], ["Si", 0.0, 0.4984, 0.9996], ["Si", 0.1665, 0.8297, 0.9997], ["Si", 0.0026, 0.9984, 0.9971], ["Si", 0.1673, 0.3352, 0.0012], ["Si", 0.3317, 0.6666, 0.0009], ["Si", 0.3339, 0.165, 0.0096], ["Si", 0.4934, 0.4956, 0.9995], ["Si", 0.6659, 0.8345, 0.9971], ["Si", 0.506, 0.004, 0.0008], ["Si", 0.6646, 0.3311, 0.9993], ["Si", 0.8301, 0.664, 0.9985], ["Si", 0.8347, 0.1717, 0.9991], ["C", 0.1652, 0.6655, 0.0142], ["C", 0.3337, 0.9975, 0.0141], ["C", 0.1657, 0.165, 0.0137], ["C", 0.3331, 0.5007, 0.0144], ["C", 0.501, 0.834, 0.0132], ["C", 0.5001, 0.3335, 0.0144], ["C", 0.6634, 0.6651, 0.012], ["C", 0.8354, 0.0011, 0.0113], ["C", 0.6687, 0.1689, 0.0143], ["C", 0.8322, 0.4989, 0.0129], ["C", 0.9996, 0.8321, 0.0123], ["C", 0.0008, 0.3336, 0.0142], ["Si", 0.1655, 0.6658, 0.0545], ["Si", 0.3332, 0.9986, 0.0556], ["Si", 0.1653, 0.166, 0.0554], ["Si", 0.3335, 0.501, 0.0547], ["Si", 0.5011, 0.8334, 0.0541], ["Si", 0.501, 0.3343, 0.0556], ["Si", 0.6657, 0.6669, 0.0535], ["Si", 0.8333, 0.9995, 0.0532], ["Si", 0.668, 0.1673, 0.0545], ["Si", 0.8336, 0.4997, 0.0539], ["Si", 0.999, 0.8324, 0.0537], ["Si", 0.9999, 0.3338, 0.0545], ["C", 0.1667, 0.5, 0.0681], ["C", 0.3333, 0.8333, 0.0681], ["C", 0.1667, 1.0, 0.0681], ["C", 0.3333, 0.3333, 0.0681], ["C", 0.5, 0.6667, 0.0681], ["C", 0.5, 0.1667, 0.0681], ["C", 0.6667, 0.5, 0.0681], ["C", 0.8333, 0.8333, 0.0681], ["C", 0.6667, 1.0, 0.0681], ["C", 0.8333, 0.3333, 0.0681], ["C", 0.0, 0.6667, 0.0681], ["C", 0.0, 0.1667, 0.0681], ["Si", 0.1667, 0.5, 0.1092], ["Si", 0.3333, 0.8333, 0.1092], ["Si", 0.1667, 1.0, 0.1092], ["Si", 0.3333, 0.3333, 0.1092], ["Si", 0.5, 0.6667, 0.1092], ["Si", 0.5, 0.1667, 0.1092], ["Si", 0.6667, 0.5, 0.1092], ["Si", 0.8333, 0.8333, 0.1092], ["Si", 0.6667, 1.0, 0.1092], ["Si", 0.8333, 0.3333, 0.1092], ["Si", 0.0, 0.6667, 0.1092], ["Si", 0.0, 0.1667, 0.1092], ["C", 0.1667, 0.6667, 0.1228], ["C", 0.3333, 0.0, 0.1228], ["C", 0.1667, 0.1667, 0.1228], ["C", 0.3333, 0.5, 0.1228], ["C", 0.5, 0.8333, 0.1228], ["C", 0.5, 0.3333, 0.1228], ["C", 0.6667, 0.6667, 0.1228], ["C", 0.8333, 0.0, 0.1228], ["C", 0.6667, 0.1667, 0.1228], ["C", 0.8333, 0.5, 0.1228], ["C", 0.0, 0.8333, 0.1228], ["C", 0.0, 0.3333, 0.1228], ["Si", 0.1667, 0.6667, 0.1637], ["Si", 0.3333, 0.0, 0.1637], ["Si", 0.1667, 0.1667, 0.1637], ["Si", 0.3333, 0.5, 0.1637], ["Si", 0.5, 0.8333, 0.1637], ["Si", 0.5, 0.3333, 0.1637], ["Si", 0.6667, 0.6667, 0.1637], ["Si", 0.8333, 0.0, 0.1637], ["Si", 0.6667, 0.1667, 0.1637], ["Si", 0.8333, 0.5, 0.1637], ["Si", 0.0, 0.8333, 0.1637], ["Si", 0.0, 0.3333, 0.1637], ["C", 1.0, 0.5, 0.1773], ["C", 0.1667, 0.8333, 0.1773], ["C", 0.0, 0.0, 0.1773], ["C", 0.1667, 0.3333, 0.1773], ["C", 0.3333, 0.6667, 0.1773], ["C", 0.3333, 0.1667, 0.1773], ["C", 0.5, 0.5, 0.1773], ["C", 0.6667, 0.8333, 0.1773], ["C", 0.5, 1.0, 0.1773], ["C", 0.6667, 0.3333, 0.1773], ["C", 0.8333, 0.6667, 0.1773], ["C", 0.8333, 0.1667, 0.1773], ["Si", 1.0, 0.5, 0.2183], ["Si", 0.1667, 0.8333, 0.2183], ["Si", 0.0, 0.0, 0.2183], ["Si", 0.1667, 0.3333, 0.2183], ["Si", 0.3333, 0.6667, 0.2183], ["Si", 0.3333, 0.1667, 0.2183], ["Si", 0.5, 0.5, 0.2183], ["Si", 0.6667, 0.8333, 0.2183], ["Si", 0.5, 1.0, 0.2183], ["Si", 0.6667, 0.3333, 0.2183], ["Si", 0.8333, 0.6667, 0.2183], ["Si", 0.8333, 0.1667, 0.2183], ["C", 0.1667, 0.6667, 0.232], ["C", 0.3333, 0.0, 0.232], ["C", 0.1667, 0.1667, 0.232], ["C", 0.3333, 0.5, 0.232], ["C", 0.5, 0.8333, 0.232], ["C", 0.5, 0.3333, 0.232], ["C", 0.6667, 0.6667, 0.232], ["C", 0.8333, 0.0, 0.232], ["C", 0.6667, 0.1667, 0.232], ["C", 0.8333, 0.5, 0.232], ["C", 0.0, 0.8333, 0.232], ["C", 0.0, 0.3333, 0.232], ["H", 0.1667, 0.6667, 0.2552], ["H", 0.3333, 0.0, 0.2552], ["H", 0.1667, 0.1667, 0.2552], ["H", 0.3333, 0.5, 0.2552], ["H", 0.5, 0.8333, 0.2552], ["H", 0.5, 0.3333, 0.2552], ["H", 0.6667, 0.6667, 0.2552], ["H", 0.8333, 0.0, 0.2552], ["H", 0.6667, 0.1667, 0.2552], ["H", 0.8333, 0.5, 0.2552], ["H", 0.0, 0.8333, 0.2552], ["H", 0.0, 0.3333, 0.2552], ["La", 0.2917, 0.9933, 0.8642], ["O", 0.0037, 0.4933, 0.9643], ["La", 0.7483, 0.1654, 0.8504], ["O", 0.1739, 0.33, 0.9664], ["O", 0.0021, 0.4861, 0.6312], ["O", 0.5844, 0.6021, 0.7461], ["Dy", 0.6049, 0.4114, 0.7335], ["O", 0.2746, 0.0119, 0.9131], ["O", 0.1446, 0.432, 0.853], ["O", 0.2688, 0.4081, 0.6896], ["O", 0.9394, 0.7109, 0.6929], ["O", 0.8141, 0.9147, 0.7693], ["O", 0.1087, 0.2491, 0.9136], ["O", 0.8711, 0.2625, 0.8022], ["O", 0.8679, 0.7633, 0.8169], ["La", 0.6986, 0.9689, 0.6661], ["O", 0.383, 0.2378, 0.7416], ["O", 0.9083, 0.0641, 0.8639], ["O", 0.6307, 0.2629, 0.7675], ["O", 0.3364, 0.1746, 0.63], ["La", 0.0572, 0.9258, 0.6629], ["O", 0.4727, 0.4676, 0.9644], ["O", 0.9957, 0.0293, 0.6283], ["O", 0.0258, 0.0099, 0.9618], ["O", 0.6095, 0.9515, 0.8149], ["La", 0.6376, 0.6935, 0.798], ["O", 0.2467, 0.741, 0.7125], ["Dy", 0.1802, 0.4884, 0.9352], ["O", 0.8345, 0.4322, 0.8485], ["O", 0.5976, 0.4584, 0.8112], ["Dy", 0.1332, 0.2347, 0.868], ["O", 0.0875, 0.5983, 0.7897], ["La", 0.3452, 0.8048, 0.8017], ["O", 0.0364, 0.7917, 0.8738], ["O", 0.8248, 0.6631, 0.9633], ["O", 0.5215, 0.1767, 0.8463], ["La", 0.1344, 0.4046, 0.797], ["La", 0.0494, 0.9632, 0.7922], ["La", 0.3971, 0.6405, 0.7295], ["O", 0.9323, 0.4043, 0.6933], ["O", 0.7599, 0.1918, 0.9022], ["La", 0.6206, 0.6333, 0.9297], ["O", 0.8384, 0.6818, 0.63], ["O", 0.1688, 0.2135, 0.7807], ["O", 0.6535, 0.8113, 0.6293], ["O", 0.6304, 0.6653, 0.8603], ["O", 0.6471, 0.3274, 0.9647], ["O", 0.2866, 0.7669, 0.8539], ["La", 0.2979, 0.2298, 0.9367], ["O", 0.5362, 0.0273, 0.6896], ["O", 0.8258, 0.1619, 0.6309], ["La", 0.8226, 0.468, 0.7972], ["O", 0.1677, 0.8305, 0.6303], ["O", 0.0851, 0.9504, 0.7416], ["La", 0.0316, 0.3062, 0.6619], ["O", 0.1649, 0.4408, 0.7457], ["La", 0.0286, 0.5646, 0.7307], ["La", 0.4379, 0.517, 0.6559], ["O", 0.7452, 0.5142, 0.9085], ["Dy", 0.4879, 0.1752, 0.6619], ["La", 0.3943, 0.6176, 0.8627], ["Dy", 0.8099, 0.3731, 0.9329], ["La", 0.0059, 0.776, 0.9279], ["Dy", 0.0498, 0.5921, 0.8648], ["O", 0.5067, 0.7223, 0.6843], ["La", 0.844, 0.8006, 0.7276], ["O", 0.323, 0.6628, 0.9656], ["O", 0.3405, 0.6553, 0.6296], ["La", 0.7051, 0.0668, 0.7728], ["O", 0.6649, 0.837, 0.9616], ["O", 0.2886, 0.981, 0.788], ["O", 0.2802, 0.0259, 0.6854], ["O", 0.2027, 0.1169, 0.8384], ["O", 0.2069, 0.3566, 0.6283], ["O", 0.0548, 0.5663, 0.91], ["La", 0.8302, 0.5097, 0.6617], ["O", 0.5076, 0.0139, 0.966], ["La", 0.1659, 0.2176, 0.7295], ["La", 0.3257, 0.8085, 0.6641], ["O", 0.8342, 0.8376, 0.9101], ["La", 0.6139, 0.4221, 0.8657], ["La", 0.8643, 0.06, 0.9282], ["La", 0.3416, 0.9867, 0.7321], ["O", 0.6533, 0.332, 0.6294], ["O", 0.9265, 0.0352, 0.693], ["O", 0.3901, 0.6566, 0.911], ["O", 0.8361, 0.1914, 0.9641], ["O", 0.8301, 0.5755, 0.75], ["O", 0.4986, 1.0, 0.6309], ["Dy", 0.8599, 0.8355, 0.8626], ["O", 0.3835, 0.6027, 0.8079], ["O", 0.4011, 0.3698, 0.8947], ["La", 0.413, 0.231, 0.7966], ["O", 0.4712, 0.8652, 0.7568], ["La", 0.3817, 0.8611, 0.9337], ["O", 0.1839, 0.8343, 0.9646], ["O", 0.5875, 0.3944, 0.6858]]}, "definitions": "The barrier for holes is the channel's valence edge less the insulator's, and that for electrons is the insulator's conduction edge less the channel's. By our own rule, the glass's valence edge passes over one filled level for every 20 anions, which in oxides usually puts it 0.2 to 0.7 eV under the highest, and with nitrogen can put it further. Its conduction edge passes over up to as many empty levels that are spread over fewer than ten atoms.", "notes_on_the_results": {"caveats": ["Half or more of this design's stacks partly crystallised, so its mean barriers aren't those of a wholly amorphous insulator."]}, "run_times": ["r²SCAN and HSE06 on the channel's crystal in our DFT code (8 atoms): 8 s on 16 vCPUs (Intel Xeon).", "melt, quench and vibrations of the glass with PET-MAD, 6 runs (90 atoms): 1,246 to 1,771 s each on 4 vCPUs (AMD EPYC).", "r²SCAN relaxation of the glass in our DFT code, 6 runs (90 atoms): 284 to 1,079 s each on 16 vCPUs (Intel Xeon).", "levels of the glass in our DFT code, once with HSE06 and twice with dielectric-dependent PBE0, 6 runs (90 atoms): 351 to 621 s each on 16 vCPUs (Intel Xeon).", "melt and quench of the insulator on the channel with PET-MAD, 10 runs (265 atoms): 593 to 5,757 s each on 16 vCPUs (AMD EPYC, Intel Xeon).", "r²SCAN relaxation of the stack in our DFT code, 10 runs (361 atoms): 213 to 1,081 s each on 16 vCPUs (Intel Xeon)."]}